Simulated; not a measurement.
{"formula": "Ba2MgGe2O7", "space_group": "P-42_1m", "property": "point defect", "of": {"defect": "Al on Mg's site"}, "method": {"name": "r²SCAN supercell at one k-point, searched from several starting structures in PBEsol, corrected for its size, and set against HSE06's band edges", "program": "VASP 6.6.1, with our DFT code for the band edges and the permittivity, and pydefect 0.10.1 for the correction"}, "notes": ["Charges from +1 to −1 were calculated, in a supercell of 48 atoms whose images lie 10.1 Å apart. There, at one mean-value k-point, away from Γ, VASP relaxed ten defect structures with PBEsol, and then, with r²SCAN, the best at each charge that the defect held. A relaxation stops, often at its first step in the second functional, once it is predicted to gain under 4 meV more in the first or 8 meV in the second, and that gain is counted. One that runs out of steps may have up to 50 meV left. The size correction (after Kumagai and Oba) uses a static permittivity of 7.7 to 8.9 by axis.", "The remaining notes are on the crystal's structure and ground state.", "The gap in r²SCAN is typically 20 to 30% too narrow, by our tests."], "caution": "Some of these results are doubtful; see the notes after them.", "values": {"host_band_gap_eV": 5.52, "stable_charges": null, "transition_levels": [{"charges": "+1/0", "above_valence_band_eV": null, "below_conduction_band_eV": null}, {"charges": "0/-1", "above_valence_band_eV": null, "below_conduction_band_eV": null}], "formation_energy_with_fermi_level_at_valence_band_top_eV": {"+1": -3.75, "0": null, "-1": 5.77}, "formation_energy_with_fermi_level_in_mid_gap_eV": -0.99, "growth_for_these_energies": {"favours_the_defect": "most", "chemical_potentials_from_elements_at_0_K_eV": {"Al": -3.9, "Mg": -3.23}, "in_equilibrium_with": ["elemental Ge", "solid BaGeO₃ from OQMD", "solid BaAl₂O₄ from the Materials Project", "solid Ba₃Al₁₀GeO₂₀ (structure by analogy)"]}, "unpaired_electrons": {"+1": 0, "0": 1, "-1": 0}}, "structure": {"cell": {"a": 8.388, "c": 5.562}, "sites": [["Ba", "4e", 0.1651, 0.6651, 0.4911], ["Mg", "2a", 0, 0, 0], ["Ge", "4e", 0.3589, 0.8589, 0.0421], ["O", "2c", 0, 0.5, 0.8394], ["O", "4e", 0.3612, 0.8612, 0.7315], ["O", "8f", 0.0792, 0.1829, 0.8142]], "relaxed_in": "r²SCAN", "starting_structure": "a calculated one from the Materials Project"}, "ground_state": {"method": "r²SCAN", "program": "our DFT code", "energy_above_hull_meV_per_atom": 0, "magnetic_order": "none"}, "notes_on_the_results": {"notes": ["Aligned by the mean electrostatic potential, HSE06's valence-band top lies 0.80 eV below r²SCAN's, and its conduction-band bottom 0.33 eV above r²SCAN's, whose gap is 4.39 eV with the supercell's settings. Unless it is said below, a deep level stays put while those edges move, so its depth changes by that edge's shift.", "The charges' crossing (+1/−1) lies 4.76 eV above the valence-band top.", "At a charge of +1, it has 4 O at 1.79 Å, where Mg had 4 O at 1.97 Å. At a charge of −1, it has 4 O at 1.72 to 1.83 Å, where Mg had 4 O at 1.97 Å, and lies 0.3 Å off the site, and one O atom has moved 1.3 Å off its site. At a charge of 0 the defect has the localised electron. 34% of its orbital is on one Ge, with 56% in all on three O nearby. The Ge's 4 bonds to O, of 1.74 to 1.81 Å, lengthen by between 0.09 and 0.26 Å. The Ge moves 0.29 Å relative to those neighbours.", "The following capture's numbers are only for information, and aren't settled, since the energy of one of its two charges isn't. At a charge of 0 the defect can capture a hole from the valence-band top, which frees 4.59 eV. The atoms then move, by 3.7 amu^½ Å in mass-weighted distance, and give 2.18 eV to phonons, so the emission peaks at 2.41 eV. Of that relaxation, 0.42 eV is the correction for the cell's size, mostly for the ions' polarisation beyond it. The motion and its forces are only those within the cell. By the forces that set off that motion, the phonons' mean energy is 53 meV, and so the Huang–Rhys factor is 41. That makes the band 0.80 eV wide at half its height in the cold, and 0.91 eV at 300 K. The two states' parabolas cross 0.66 eV up, which is the classical barrier to capture without light. Any error in HSE06's gap passes into these energies.", "At a charge of −1 the extra electrons spread widely from each of the search's usual starting structures that settled in PBEsol, whose conduction band lies too low. So three distorted starting structures were relaxed again at a k-point where that band lies 0.76 eV higher. The lowest structure that kept those electrons localised was relaxed in r²SCAN at the usual k-point, and kept them there too.", "At a charge of 0 the electron is loosely trapped. In our tests such ones came out up to 1.1 eV deeper than in HSE06, so that charge's energy and levels aren't settled.", "These numbers aren't settled, and are only for information. The charges that came out stable are +1, 0 and −1. With the Fermi level at the valence-band top, the formation energy came out at 0.84 eV at a charge of 0. A localised carrier's energy is from an orbital of the distorted cell without it, and moves with its band edge from r²SCAN to HSE06. Counted from the valence-band top, the runs put the level (+1/0) at 4.59 eV and the level (0/−1) at 4.93 eV.", "O₂ is taken as no richer than at 1000 K and 1 bar, and all else is at 0 K. With the Fermi level less than 3.75 eV above the valence-band top its energy is below zero, so it would form until it had pushed the Fermi level back.", "Only the nearest neighbours are listed, so longer bonds may be left out. HSE06 often makes so wide a gap too narrow, by a few tenths of an eV or, in the widest, by over 2 eV, so levels may lie further from one edge or both than is given, and one just inside the true gap may be missed. The edges' error also passes into the formation energies of charged states, and of those with a shallow or localised carrier."], "on_the_method": {"known_error": "Twenty donors' levels were 0.15 eV from measured ones on average, but the seven deeper than 0.1 eV were 0.4 off and the worst 1.4; formation energies were 0.5 eV off for Schottky and Frenkel pairs, nearly all in halides, and a like calculation of neutral oxygen vacancies was 0.8 eV off."}}, "run_times": {"this_property": ["Our DFT code, r²SCAN single point (24 atoms, 24 k-points): 16 s on 4 vCPUs (AMD EPYC).", "Our DFT code, HSE06 single point with band energies (24 atoms, 16 k-points, bands at 1 k-point): 65 s on 16 vCPUs (AMD EPYC).", "Our DFT code, r²SCAN single point with band energies (24 atoms, 54 k-points, bands at 4 k-points): 25 s on 4 vCPUs (AMD EPYC).", "Our DFT code, r²SCAN DFPT Γ-point phonons, permittivity and Born charges with their ground state (24 atoms, 24 k-points, further k-points of its own for the field's response): 76 s on 16 vCPUs (AMD EPYC).", "pydefect, finite-size charge corrections, 13 runs: 2 to 3 s each on 4 vCPUs (AMD EPYC), summing to 27 s.", "Its runs, timed or not, include those on the perfect crystal, and any on an element, but not those behind its hull of competing phases."]}}